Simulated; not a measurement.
{"formula": "Ni6GaGe", "space_group": "Fm-3m", "property": "electric field gradients and quadrupole couplings", "method": {"name": "r²SCAN", "program": "our DFT code", "known_error": "In our tests on 74 crystals, none a known magnet or with a U, 83 quadrupole couplings lay typically 10% from the measured ones, but small ones can be far off, and in four salts with nearly degenerate d orbitals Fe's Mössbauer splittings were mostly 1.6 to 3 times too large."}, "notes": ["The gradients are for atoms at rest. Vzz is the tensor's principal value of largest size. A coupling is the size of eQVzz/h, for the isotope's tabulated quadrupole moment Q (Stone, IAEA, INDC(NDS)-0833, 2021).", "The gradient at Ni is less sure than the known error says. In our repeats of gradients over 0.3 × 10²¹ V/m² that passed our other checks, our DFT code's and VASP's sizes differed by over a quarter at 17 of 48 sites of Ni and 12 of 44 of Ir, against 4% of all others.", "The gradients are those of the magnetic state, whose order, uneven filling of the orbitals or slight distortion can give a site a gradient or an asymmetry that the structure's symmetry forbids. Where it makes a site's atoms differ, the largest is given. An NQR line leaves out the hyperfine field of that order, which would split it."], "caution": "The crystal's structure or ground state is in some doubt; see the notes after the results.", "values": {"sites": {"Ni": {"Vzz_1e21_V_per_m2": -3.15, "asymmetry": 0.59, "Vzz_axis": "along ⟨100⟩", "isotope": "61Ni", "quadrupole_coupling_size_MHz": 12.3, "highest_NQR_line_MHz": 6.51}, "Ga": {"Vzz_1e21_V_per_m2": 0.0}, "Ge": {"Vzz_1e21_V_per_m2": 0.0}}}, "structure": {"cell": {"a": 7.07}, "sites": [["Ni", "24d", 0, 0.25, 0.25], ["Ga", "4a", 0, 0, 0], ["Ge", "4b", 0.5, 0.5, 0.5]], "relaxed_in": "r²SCAN", "starting_structure": "a guess, made by putting other elements into another crystal's structure, and relaxing or resizing it with learned potentials"}, "ground_state": {"method": "r²SCAN", "program": "our DFT code", "energy_above_hull_meV_per_atom": 1, "magnetic_order": "ferromagnetic"}, "notes_on_the_results": {"notes": ["By Löwdin's projections, Ni's d orbitals hold 8.86 electrons, and dxy + dx²−y² − (dxz + dyz)/2 − dz² is +0.01, with z along the axis of Vzz. These counts move charge from anions to cations, so they compare only between sites with like neighbours, and to about 0.03 electron. A positive imbalance makes Vzz more positive, but uneven p orbitals, which aren't counted, often outweigh it.", "The remaining notes are on the crystal's structure and ground state.", "DFT often gives a metal weak moments that the real one lacks, so this one's may not be real."]}, "run_times": {"this_property": ["Our DFT code, r²SCAN single point with electric field gradients (8 atoms, 17×17×17 k-mesh, spin-polarised): 17 s on 16 vCPUs (AMD EPYC).", "Our DFT code, r²SCAN single point with electric field gradients (8 atoms, 13×13×13 k-mesh, spin-polarised): 79 s on 4 vCPUs (Intel Xeon).", "Our DFT code, r²SCAN single point (8 atoms, 1,024 k-points, spin-polarised): 45 s on 4 vCPUs (Intel Xeon).", "Together these used 13 vCPU-minutes."]}}